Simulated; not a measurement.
{"formula": "Sc3TiRu4", "space_group": "P4/mmm", "property": "electric field gradients and quadrupole couplings", "method": {"name": "r²SCAN", "program": "dft", "known_error": "In our tests on 74 crystals, 83 quadrupole couplings of various elements lay typically 10% from the measured ones, and within 25% four times in five, though small ones can be far off."}, "notes": ["The gradients are for atoms at rest. Vzz is the tensor's principal value of largest size. A coupling is the size of eQVzz/h, for the isotope's tabulated quadrupole moment Q (Stone, IAEA, INDC(NDS)-0833, 2021). A site's number counts its element's sites in the structure's order."], "caution": "Some of these results are doubtful; see the notes after them.", "values": {"sites": {"Sc1": {"Vzz_1e21_V_per_m2": -0.02}, "Sc2": {"Vzz_1e21_V_per_m2": -0.38, "asymmetry": 0.0, "Vzz_axis": "along c", "isotope": "45Sc", "quadrupole_coupling_size_MHz": 2.04, "highest_NQR_line_MHz": 0.436}, "Ti": {"Vzz_1e21_V_per_m2": null}, "Ru1": {"Vzz_1e21_V_per_m2": 0.62, "asymmetry": 0.0, "isotope": "101Ru", "quadrupole_coupling_size_MHz": 6.89, "highest_NQR_line_MHz": 2.07}, "Ru2": {"Vzz_1e21_V_per_m2": 0.12, "asymmetry": 0.0, "isotope": "101Ru", "quadrupole_coupling_size_MHz": 1.3, "highest_NQR_line_MHz": 0.391}}}, "structure": {"cell": {"a": 3.15, "c": 12.717}, "sites": [["Sc", "1a", 0, 0, 0], ["Sc", "2g", 0, 0, 0.2525], ["Ti", "1b", 0, 0, 0.5], ["Ru", "2h", 0.5, 0.5, 0.1273], ["Ru", "2h", 0.5, 0.5, 0.3847]], "relaxed_in": "r²SCAN", "starting_structure": "a guess, made by putting other elements into another crystal's structure, and relaxing or resizing it with learned potentials"}, "ground_state": {"method": "r²SCAN", "program": "dft", "energy_above_hull_meV_per_atom": 4, "magnetic_order": "none"}, "notes_on_the_results": {"notes": ["In 10²¹ V/m², Vzz comes out as −0.07 (asymmetry 0.00) at Ti. That isn't given as a value, since it changes much with the k-points.", "At Ru1 and Ru2, a coarser mesh of k-points may change the gradient by up to a quarter, or by 0.04 × 10²¹ V/m² where it is small.", "At Sc1 the asymmetry comes out as 0.00, with Vzz along c, and 45Sc's coupling and highest NQR line as 0.085 and 0.018 MHz. Only Vzz is given as a value, and it shows only that the gradient is near zero, since in a metal so small a one may be mostly the k-mesh's noise."]}, "run_times": {"this_property": ["r²SCAN single point with electric field gradients (8 atoms, 3,240 k-points): 14 s on 16 vCPUs (AMD EPYC).", "r²SCAN single point with electric field gradients (8 atoms, 1,452 k-points): 27 s on 4 vCPUs (AMD EPYC).", "Together these used 5.5 vCPU-minutes."]}}